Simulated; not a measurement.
{"material": "amorphous SiO₂/largely crystalline HfO₂ with an oxide layer of 50% Dy and 50% Zr, at 10.9×10¹⁴ cations/cm²", "family": "thinner and thicker dipole layers between amorphous silica and largely crystalline hafnia", "design": {"dopant": "Dy", "codopant": "Zr", "share": 50, "cations": 12}, "added_cations_1e14_per_cm2": {"Dy": 5.44, "Zr": 5.44}, "method": "Learned potentials made this structure. NEP89 quenched the two films, and PET-MAD relaxed them, and then, with every mass set to 25 u, melted the middle of the stack at 5000 K, held it at 3200 K for 4.5 ps, cooled it to 1400 K in 9 ps and then to 100 K, and relaxed it. r²SCAN in our DFT code at 500 eV (PAW, Γ point, dipole correction) then relaxed it for up to 12 steps, towards 0.12 eV/Å. Atoms tagged 0 stayed where the potentials put them, and those tagged 2 moved as one body. The undoped stacks' and crystalline oxides' values were calculated beforehand in our DFT code, with the same PAW files. A threshold shift is the vacuum step of a blank, which is the same stack with a layer of HfO₂, less this stack's. The learned potential is poor for open 4f shells, so it melted Y in place of Dy, and only the DFT relaxation tells the two apart. There Dy is trivalent, with its 4f electrons held in the core, so their levels are left out of the gap. The blank's layer has as many cations as this one. What HSE06 adds to the blank is taken from a blank with eight. No cell was tested for whether bonds still join the silica to the hafnia.", "check_against_measurements": "At this dose the method failed its check. With La, Al and Y, mean shifts from the blank were 0.37 V off, where predicting no shift gives 0.29, though the three came out in the measured order. From the stack with no layer, which wasn't the check's zero, they were 0.20 V off. The measured values were interpolated or scaled from other doses, and the other elements and quantities are unchecked at this one. Measured with Dy alone, in other stacks: about −0.25 V from a 1 nm cap, of which an unknown share reached the interface (Van Elshocht et al., Journal of Vacuum Science and Technology B 27, 209, 2009). No measured shift was compared for Zr.", "limits": "There is no silicon channel, gate metal or fixed charge, and the layer was put at the interface by hand. The potentials have no explicit long-range electrostatics. PET-MAD's energies favour large dipoles more than r²SCAN's do, so it probably exaggerates differences between layers. The slab's free faces can set its gap. The melt's height is fixed by an assumed volume for each oxide, which the added thickness mostly repeats.", "note": "This is one small glass. Its step scatters from glass to glass by 0.6 to 1.2 V, depending on the layer, so only the mean of many is a prediction. A state's shares are as our DFT code divides it among the atoms, and another division would give other shares.", "caution": "Some of these results are doubtful; see the notes after them.", "zero_of_the_shifts": "The blank only adds HfO₂ to HfO₂, which should shift nothing, yet its vacuum step lies 0.41 ± 0.05 V from that of the stack with no layer, for an unknown cause. So the zero of these shifts is unsure by about that much, and those from the blank were mostly more negative than the measured ones. This layer's mean shift is negative from the blank and positive from the stack with no layer, so the calculation doesn't show which way it moves a threshold.", "threshold_shift_of_all_cells_V": {"mean": -0.297, "standard_error": 0.068, "cells": 128, "mean_from_the_stack_with_no_layer": 0.113}, "r2SCAN": {"vacuum_step_hafnia_less_silica_eV": -1.762, "slab_gap_eV": 4.205, "highest_filled_state_shares": {"O": 0.95, "Si": 0.03, "Hf": 0.0, "Dy": 0.02, "Zr": 0.0}, "lowest_empty_state_shares": {"O": 0.38, "Si": 0.01, "Hf": 0.03, "Dy": 0.04, "Zr": 0.55}, "threshold_shift_V": 0.665, "largest_force_left_eV_per_angstrom": 0.081, "dopants": {"Dy": {"effective_coordination_number": 5.95, "oxygen_bond_angstrom": 2.307, "share_of_its_oxygens_on_Si": 0.53, "share_of_its_oxygens_on_Hf": 0.53}, "Zr": {"effective_coordination_number": 5.53, "oxygen_bond_angstrom": 2.086, "share_of_its_oxygens_on_Si": 0.27, "share_of_its_oxygens_on_Hf": 0.62}}, "Si_O_Si_bridges": 39, "oxygens_on_one_Si": 18, "O_O_bonds": 0}, "structure_from_the_learned_potentials": {"cell_angstrom": [10.5, 10.5, 31.0], "elements": "O O Si O Si Si Si O O O O Si O O O O O O O Si O Si O Si O Si Si O O Si O Si O O O O O Si O O Si O Si Si O O Si O O O O Si Si O O O Si O Si O O O O O O O O Si O Si Si O O O O O Hf O O Hf Hf Hf O O Hf O O O O O Hf O O Hf Hf Hf Hf O O O O O Hf O Hf O O O Hf O O O O O O O Hf Hf Hf Hf Hf O Hf Hf O O O O O O Hf O O Hf O O O Hf O O Hf O O O O O Dy O Dy O O O O Zr O Zr Dy O Zr O Zr O Dy Zr O O O O Zr Dy O O O O O O Dy", "tags": "101011100100100101101010100100100100001110111010000001001110011101100010112121111111211222211212121111211221211222221111112121111111211112211111111111111111111111111111111111111", "positions_angstrom": [[3.581, 1.166, 9.997], [4.858, 1.587, 7.677], [4.987, 6.898, 9.567], [4.294, 5.002, 6.756], [8.977, 6.657, 11.205], [1.713, 4.768, 14.186], [5.009, 2.072, 13.569], [9.667, 4.363, 6.16], [8.791, 8.791, 8.303], [1.3, 4.791, 12.635], [9.619, 6.216, 7.823], [8.195, 3.984, 6.781], [4.341, 6.014, 10.698], [8.882, 0.385, 5.209], [7.023, 5.058, 6.425], [7.484, 2.584, 10.465], [2.601, 3.229, 5.944], [1.78, 0.281, 11.939], [8.254, 5.299, 10.65], [2.325, 1.642, 6.045], [1.364, 3.29, 14.742], [7.65, 1.052, 6.054], [5.167, 3.476, 12.859], [9.894, 7.629, 8.56], [6.104, 8.882, 12.864], [5.708, 5.776, 7.012], [1.197, 8.036, 6.284], [7.48, 7.314, 14.58], [0.794, 8.129, 7.881], [0.125, 5.529, 6.73], [5.689, 8.219, 10.233], [8.999, 10.402, 8.309], [2.305, 1.253, 7.648], [1.487, 7.844, 12.876], [0.942, 1.291, 5.302], [7.701, 0.554, 7.606], [5.988, 5.991, 8.6], [3.509, 1.893, 8.555], [4.183, 1.007, 12.635], [6.94, 10.417, 10.956], [0.284, 7.089, 13.648], [0.524, 9.231, 5.431], [6.666, 8.855, 11.324], [3.021, 1.25, 11.519], [7.12, 7.057, 17.055], [8.339, 3.732, 8.378], [6.721, 6.333, 15.656], [3.242, 3.494, 8.564], [4.696, 9.592, 7.121], [5.389, 7.23, 6.351], [7.774, 2.646, 6.002], [4.857, 0.524, 6.419], [4.173, 8.086, 7.028], [7.989, 9.813, 14.7], [3.883, 7.493, 8.522], [3.593, 0.827, 5.436], [8.531, 3.795, 9.99], [2.428, 2.738, 11.666], [6.754, 8.807, 14.323], [1.544, 5.079, 7.39], [6.196, 0.616, 5.521], [0.026, 0.894, 14.132], [9.977, 3.371, 10.526], [10.047, 7.26, 10.133], [0.556, 6.672, 5.663], [9.154, 0.526, 9.782], [9.675, 6.428, 12.667], [10.387, 0.167, 5.789], [2.803, 8.039, 6.168], [2.924, 4.26, 7.159], [8.044, 1.1, 10.829], [10.269, 0.291, 7.399], [5.023, 2.72, 22.463], [8.475, 0.948, 22.993], [6.08, 4.477, 23.968], [3.288, 5.012, 14.247], [1.806, 6.223, 24.944], [5.019, 6.237, 22.516], [3.115, 0.92, 21.109], [1.484, 6.263, 21.199], [3.506, 4.567, 19.106], [3.532, 0.998, 19.003], [9.974, 6.14, 20.344], [8.447, 7.97, 22.986], [9.491, 0.974, 24.722], [7.562, 6.216, 21.298], [2.504, 2.769, 19.445], [6.079, 0.976, 23.975], [8.277, 2.724, 25.069], [3.135, 7.975, 24.906], [6.968, 6.229, 23.349], [0.384, 7.966, 17.511], [9.152, 3.256, 14.335], [1.806, 9.72, 24.948], [4.036, 7.965, 23.03], [6.969, 2.725, 23.35], [8.838, 3.836, 16.187], [8.275, 6.218, 25.065], [0.403, 8.196, 21.427], [2.985, 4.646, 21.157], [10.237, 2.521, 17.02], [7.823, 1.3, 19.343], [9.493, 4.475, 24.709], [2.51, 6.218, 23.093], [1.508, 2.71, 21.229], [3.131, 0.972, 24.895], [0.054, 2.716, 24.006], [4.396, 2.222, 15.11], [6.969, 9.726, 23.353], [8.509, 4.48, 22.947], [10.045, 2.72, 20.283], [8.274, 9.72, 25.075], [0.053, 6.222, 24.009], [0.053, 9.72, 24.017], [6.078, 7.976, 23.976], [0.766, 4.47, 25.782], [4.051, 4.495, 23.012], [4.083, 0.964, 23.038], [6.822, 9.711, 19.364], [9.07, 4.418, 20.937], [4.777, 7.929, 17.091], [7.83, 4.198, 19.092], [9.491, 7.975, 24.718], [8.969, 7.796, 20.986], [3.133, 4.476, 24.894], [7.706, 9.738, 21.256], [9.882, 10.4, 19.509], [2.592, 9.758, 23.088], [7.564, 2.736, 21.38], [0.54, 4.446, 21.752], [1.223, 6.117, 17.285], [5.057, 9.714, 22.474], [0.766, 0.975, 25.791], [9.118, 1.037, 21.021], [7.614, 10.037, 17.494], [7.81, 1.939, 16.334], [0.579, 0.87, 21.687], [1.805, 2.721, 24.942], [0.764, 7.969, 25.79], [2.938, 7.929, 21.267], [1.762, 9.68, 21.17], [2.255, 9.828, 19.214], [4.211, 10.007, 17.421], [2.553, 2.713, 23.047], [0.869, 6.032, 14.839], [8.104, 8.035, 19.25], [8.978, 8.431, 16.518], [6.399, 1.31, 13.989], [3.559, 4.625, 12.003], [10.237, 8.35, 14.537], [4.882, 2.673, 17.986], [5.328, 4.438, 20.073], [1.938, 5.974, 19.208], [1.18, 9.729, 13.567], [2.228, 1.119, 17.357], [8.408, 1.317, 14.228], [5.708, 0.785, 16.276], [4.75, 5.854, 17.968], [1.842, 9.436, 17.235], [2.155, 10.172, 15.195], [6.353, 2.808, 19.594], [5.438, 0.752, 19.679], [4.457, 4.366, 16.0], [9.205, 0.954, 17.898], [9.9, 5.355, 16.918], [5.137, 6.5, 15.482], [5.502, 8.256, 18.983], [10.405, 10.356, 16.672], [1.141, 1.611, 15.823], [6.618, 6.192, 19.187], [7.96, 7.898, 11.415], [7.022, 4.748, 15.743], [2.58, 4.588, 17.106], [8.827, 1.284, 12.248], [5.654, 9.108, 15.49], [2.808, 7.638, 16.856], [0.29, 2.78, 12.345]]}, "structure_after_r2SCAN": {"cell_angstrom": [10.5, 10.5, 31.0], "elements": "O O Si O Si Si Si O O O O Si O O O O O O O Si O Si O Si O Si Si O O Si O Si O O O O O Si O O Si O Si Si O O Si O O O O Si Si O O O Si O Si O O O O O O O O Si O Si Si O O O O O Hf O O Hf Hf Hf O O Hf O O O O O Hf O O Hf Hf Hf Hf O O O O O Hf O Hf O O O Hf O O O O O O O Hf Hf Hf Hf Hf O Hf Hf O O O O O O Hf O O Hf O O O Hf O O Hf O O O O O Dy O Dy O O O O Zr O Zr Dy O Zr O Zr O Dy Zr O O O O Zr Dy O O O O O O Dy", "tags": "101011100100100101101010100100100100001110111010000001001110011101100010112121111111211222211212121111211221211222221111112121111111211112211111111111111111111111111111111111111", "positions_angstrom": [[3.567, 1.13, 9.978], [4.858, 1.587, 7.677], [4.99, 6.896, 9.558], [4.294, 5.002, 6.756], [8.933, 6.662, 11.182], [1.662, 4.726, 14.1], [4.914, 2.007, 13.499], [9.667, 4.363, 6.16], [8.791, 8.791, 8.303], [1.236, 4.763, 12.558], [9.619, 6.216, 7.823], [8.195, 3.984, 6.781], [4.357, 6.031, 10.708], [8.882, 0.385, 5.209], [7.023, 5.058, 6.425], [7.42, 2.6, 10.426], [2.601, 3.229, 5.944], [1.647, 0.272, 11.855], [8.174, 5.33, 10.619], [2.325, 1.642, 6.045], [1.288, 3.245, 14.632], [7.65, 1.052, 6.054], [5.074, 3.379, 12.729], [9.894, 7.629, 8.56], [6.039, 8.883, 12.794], [5.708, 5.776, 7.012], [1.197, 8.036, 6.284], [7.37, 7.289, 14.51], [0.794, 8.129, 7.881], [0.125, 5.529, 6.73], [5.708, 8.223, 10.176], [8.999, 10.402, 8.309], [2.305, 1.253, 7.648], [1.402, 7.822, 12.838], [0.942, 1.291, 5.302], [7.701, 0.554, 7.606], [5.988, 5.991, 8.6], [3.509, 1.893, 8.555], [4.049, 0.923, 12.623], [6.901, 10.435, 10.906], [0.218, 7.051, 13.622], [0.524, 9.231, 5.431], [6.651, 8.872, 11.278], [2.933, 1.203, 11.471], [6.968, 7.023, 16.968], [8.339, 3.732, 8.378], [6.588, 6.302, 15.56], [3.242, 3.494, 8.564], [4.696, 9.592, 7.121], [5.389, 7.23, 6.351], [7.774, 2.646, 6.002], [4.857, 0.524, 6.419], [4.173, 8.086, 7.028], [7.918, 9.782, 14.65], [3.883, 7.493, 8.522], [3.593, 0.827, 5.436], [8.474, 3.819, 9.987], [2.357, 2.698, 11.596], [6.676, 8.796, 14.258], [1.544, 5.079, 7.39], [6.196, 0.616, 5.521], [-0.081, 0.87, 14.079], [9.905, 3.404, 10.552], [10.034, 7.244, 10.129], [0.556, 6.672, 5.663], [9.142, 0.542, 9.78], [9.603, 6.39, 12.649], [10.387, 0.167, 5.789], [2.803, 8.039, 6.168], [2.924, 4.26, 7.159], [7.996, 1.125, 10.787], [10.269, 0.291, 7.399], [4.87, 2.689, 22.356], [8.312, 0.929, 22.881], [5.924, 4.447, 23.85], [3.238, 4.944, 14.147], [1.649, 6.194, 24.827], [4.871, 6.208, 22.4], [2.99, 0.872, 20.997], [1.339, 6.237, 21.082], [3.376, 4.531, 18.998], [3.382, 0.96, 18.904], [9.835, 6.115, 20.236], [8.295, 7.938, 22.872], [9.334, 0.945, 24.605], [7.425, 6.188, 21.181], [2.363, 2.736, 19.35], [5.922, 0.947, 23.858], [8.12, 2.695, 24.952], [2.979, 7.945, 24.789], [6.812, 6.2, 23.232], [0.274, 7.939, 17.458], [9.046, 3.224, 14.359], [1.649, 9.691, 24.831], [3.884, 7.934, 22.922], [6.813, 2.696, 23.233], [8.682, 3.816, 16.19], [8.118, 6.189, 24.948], [0.264, 8.167, 21.327], [2.842, 4.611, 21.049], [10.109, 2.496, 16.967], [7.697, 1.285, 19.25], [9.336, 4.445, 24.592], [2.364, 6.191, 22.979], [1.361, 2.689, 21.12], [2.975, 0.943, 24.778], [-0.102, 2.687, 23.889], [4.314, 2.197, 15.035], [6.813, 9.697, 23.236], [8.357, 4.455, 22.833], [9.907, 2.694, 20.185], [8.118, 9.691, 24.958], [-0.103, 6.193, 23.892], [-0.104, 9.691, 23.9], [5.922, 7.947, 23.859], [0.609, 4.44, 25.665], [3.899, 4.466, 22.9], [3.931, 0.934, 22.933], [6.703, 9.676, 19.257], [8.933, 4.396, 20.827], [4.644, 7.895, 16.989], [7.705, 4.177, 18.921], [9.334, 7.945, 24.601], [8.833, 7.774, 20.868], [2.977, 4.447, 24.777], [7.546, 9.699, 21.159], [9.695, 10.325, 19.432], [2.445, 9.724, 22.98], [7.411, 2.735, 21.259], [0.389, 4.421, 21.653], [1.112, 6.103, 17.178], [4.909, 9.684, 22.357], [0.609, 0.945, 25.674], [8.98, 1.012, 20.917], [7.485, 9.992, 17.398], [7.669, 1.905, 16.302], [0.439, 0.841, 21.576], [1.648, 2.692, 24.825], [0.608, 7.94, 25.672], [2.798, 7.901, 21.147], [1.625, 9.643, 21.061], [2.096, 9.812, 19.109], [4.052, 9.956, 17.311], [2.401, 2.679, 22.934], [0.842, 5.989, 14.784], [7.98, 7.998, 19.126], [8.861, 8.364, 16.477], [6.3, 1.242, 13.93], [3.497, 4.585, 11.908], [10.157, 8.292, 14.522], [4.738, 2.71, 17.878], [5.207, 4.408, 19.972], [1.801, 5.931, 19.105], [1.076, 9.702, 13.485], [2.115, 1.101, 17.262], [8.308, 1.296, 14.182], [5.586, 0.739, 16.206], [4.604, 5.85, 17.883], [1.728, 9.406, 17.122], [2.038, 10.157, 15.106], [6.226, 2.791, 19.44], [5.316, 0.734, 19.481], [4.357, 4.322, 15.929], [9.06, 0.905, 17.797], [9.763, 5.38, 16.797], [5.006, 6.471, 15.387], [5.38, 8.235, 18.88], [10.294, 10.326, 16.606], [1.012, 1.603, 15.757], [6.474, 6.17, 19.08], [7.966, 7.944, 11.403], [6.88, 4.716, 15.667], [2.46, 4.558, 17.004], [8.746, 1.315, 12.219], [5.554, 9.088, 15.406], [2.675, 7.603, 16.735], [0.252, 2.723, 12.323]]}, "notes_on_the_results": {"known_limit": "Where our DFT code holds a lanthanide's 4f shell in the core, it uses pslibrary's PAW files with an added f projector. That projector was set by agreement with VASP, so a repeat in VASP isn't wholly independent. "}, "run_times": ["melt and quench of 2 cells with the learned potential PET-MAD, 64 runs (177 atoms): 2,281 to 5,021 s each on 4 vCPUs (AMD EPYC, Intel Xeon).", "r²SCAN relaxation in our DFT code, 128 runs (177 atoms): 111 to 1,542 s each on 16 vCPUs (AMD EPYC, Intel Xeon).", "HSE06 single point in our DFT code, 4 runs (177 atoms): 526 to 774 s each on 16 vCPUs (AMD EPYC)."]}